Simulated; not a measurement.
{"formula": "C4H12CoN2O6S2", "space_group": "P2_1/c", "property": "magnetic ground state among collinear orders", "method": {"name": "r²SCAN+rVV10", "program": "dft", "known_error": "On insulators without a U in our tests, it told rightly whether a magnet has a net moment or is an antiferromagnet in 124 of 135, missed measured ordered moments by 0.4 μB on average, and gave an order to 9 of 22 that really have none. Its competing phases and elements may have used one too. Put on one zero, their energies agreed within 0.13 meV per atom in nine of ten, but about one magnetic run in fifty ended in another state."}, "notes": ["The moments are spins alone, and a site's is that within a sphere whose radius is about 0.4 of its atom's shortest bond.", "Without a U, the gap in r²SCAN+rVV10 of a compound with moments on an open d shell can be several times too narrow."], "caution": "Some of these results are doubtful; see the notes after them.", "structure": {"cell": {"a": 5.053, "b": 8.111, "c": 11.978, "beta": 106.43}, "sites": [["N", "4e", 0.0769, 0.2458, 0.4944], ["H", "4e", 0.004, 0.2367, 0.7743], ["H", "4e", 0.1074, 0.6975, 0.0523], ["H", "4e", 0.1194, 0.1927, 0.5748], ["H", "4e", 0.2806, 0.0523, 0.432], ["H", "4e", 0.3197, 0.1806, 0.2633], ["H", "4e", 0.4876, 0.2243, 0.4926], ["Co", "2a", 0, 0, 0], ["C", "4e", 0.2254, 0.2434, 0.8165], ["C", "4e", 0.2843, 0.1868, 0.4385], ["O", "4e", 0.2454, 0.5617, 0.3894], ["O", "4e", 0.2608, 0.5092, 0.1899], ["O", "4e", 0.341, 0.5527, 0.6476], ["S", "4e", 0.3552, 0.0422, 0.8113]], "relaxed_in": "r²SCAN+rVV10", "starting_structure": "a measured one from the Crystallography Open Database"}, "values": {"magnetic_order": "antiferromagnetic", "kind_of_order_is_decided_in_this_method": false, "net_moment_μB_per_formula_unit": 0.0, "site_moments_μB": {"Co": [2.6, -2.6]}, "list_of_orders": [{"order": "the ground state's order (spins opposed in none of the Co–Co pairs at 5.05 Å and all at 7.23 Å)", "energy_meV_per_magnetic_atom": -0.1}, {"order": "spins opposed in none of the Co–Co pairs at 5.05 Å and half at 7.23 Å", "energy_meV_per_magnetic_atom": -0.1}, {"order": "parallel spins", "energy_meV_per_magnetic_atom": 0}, {"order": "spins opposed in all of the Co–Co pairs at 5.05 Å and all at 7.23 Å", "energy_meV_per_magnetic_atom": 0.3}]}, "ground_state": {"method": "r²SCAN+rVV10", "program": "dft", "energy_above_hull_meV_per_atom": 177}, "notes_on_the_results": {"notes": ["By their coarse meshes of k-points, the list's energies can be several meV off.", "The lowest orders that were compared lie within 1 meV per magnetic atom of each other, so in this method the crystal would order only below about 10 K, if at all, unless other pairs of spins couple more strongly.", "The magnetic order is undecided, since the lowest states are too close to rank with confidence. One of them has a net moment of 3.0 μB per formula unit, and the values are for another. Spins are parallel out to 5.05 Å, and opposed in all of the Co–Co pairs at 7.23 Å and in all at 7.79 Å. The spins form alternating (001) layers, 5.7 Å apart.", "This is the lowest state found from seven collinear starts. The list's distances and energies, per Co, are from rougher runs with fewer k-points, on the structure relaxed from parallel spins. With the full k-points, and relaxed only where that promised a gain, this state lies 0.1 meV per Co below parallel spins. Relaxing this order promised next to no gain, so its structure is the one to which the parallel start relaxed. In the rougher runs, an opposed order at +0.3 meV per Co has a gap in r²SCAN+rVV10 that is 0.09 eV wider than parallel spins'. The list leaves out further states, from +0.3 up."]}}